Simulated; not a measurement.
{"formula": "Na2MgSiO4", "space_group": "Pc", "property": "relaxed structure and formation energy", "method": {"name": "r²SCAN", "program": "dft", "known_error": "On oxides and halides in our tests, it missed measured formation enthalpies by 0.07 eV per atom and volumes by 1% on average. Its competing phases and elements may have used any of our builds. Put on one zero, their energies agreed within 0.13 meV per atom in nine of ten, but about one magnetic run in fifty ended in another state."}, "notes": ["A learned potential took the relaxation's first steps, and DFT finished it. No distortion of lower symmetry was looked for, except any that an order of spins or orbitals brings, so the crystal may be unstable against one.", "The hull is built from a list of measured and predicted phases of these elements, in the same method. Most of those were relaxed by a learned potential and then loosely by DFT, which in a few left the potential's cell as it was.", "A label such as Na1 counts that element's sites, in the structure's order.", "The formation energy is relative to bcc Na, hcp Mg, diamond Si and O₂ molecules.", "The gap in r²SCAN is typically 20 to 30% too narrow, by our tests."], "values": {"formation_energy_eV_per_atom": -2.669, "energy_above_hull_meV_per_atom": 0, "cohesive_energy_eV_per_atom": 5.16, "band_gap_eV": 4.56, "gap_is_direct": false, "least_direct_gap_eV": 4.66, "density_g_per_cm3": 2.68, "volume_Å3_per_atom": 12.58, "magnetic_order": "none", "dimensions_of_bonding": 3, "is_polar": true, "nearest_neighbours_Å": {"Si–O": 1.64, "Mg–O": 1.93, "Na–O": 2.25}, "neighbours": {"Na1": "5 O (4 at 2.29 to 2.37 and 1 at 2.95 Å) [2 more O at 3.47 to 3.52 Å]", "Na2": "5 O (4 at 2.25 to 2.33 and 1 at 3.00 Å) [2 more O at 3.41 to 3.45 Å]", "Mg": "4 O (1 at 1.93, 2 at 1.95 and 1 at 1.96 Å) [MgO₄ tetrahedron]", "Si": "4 O at 1.64 Å [SiO₄ tetrahedron]", "O1 and O2": "1 Si at 1.64 Å, 1 Mg at 1.93 to 1.95 Å and 2 Na at 2.25 to 2.35 Å", "O3 and O4": "1 Si at 1.64 Å, 1 Mg at 1.95 to 1.96 Å and 3 Na (2 at 2.29 to 2.37 and 1 at 2.95 to 3.00 Å)"}, "shortest_distances_of_other_pairs_Å": {"Na–Si": 3.17, "Na–Mg": 3.19, "Na–Na": 3.21, "Mg–Si": 3.22}, "lowest_mixture_of_other_formulas": [{"formula": "Na2SiO3", "space_group": "Cmc2_1", "share_of_atoms": 0.75, "formation_energy_eV_per_atom": -2.555, "structure_is_from": "the Materials Project"}, {"formula": "MgO", "space_group": "Fm-3m", "share_of_atoms": 0.25, "formation_energy_eV_per_atom": -2.973, "structure_is_from": "the Materials Project"}], "energy_above_that_mixture_meV_per_atom": -9}, "measured": ["Measured at an unlisted temperature: a = 5.260 Å, b = 5.484 Å, c = 8.766 Å and β = 126.84° (Baur et al., Acta Crystallographica B 37, 1483, 1981; COD 2106243). The relaxed volume is 0.6% smaller. In the measured cell, the relaxed fractional coordinates put every atom within 0.03 Å of its measured place.", "Measured: volume 12.65 Å³/atom (diffraction)."], "structure": {"cell": {"a": 5.246, "b": 5.491, "c": 8.725, "beta": 126.8}, "sites": [["Na", "2a", 0, 0.1702, 0], ["Na", "2a", 0.2516, 0.3161, 0.7553], ["Mg", "2a", 0.735, 0.3147, 0.2494], ["Si", "2a", 0.483, 0.1864, 0.502], ["O", "2a", 0.1458, 0.2122, 0.4729], ["O", "2a", 0.4328, 0.2893, 0.3095], ["O", "2a", 0.5873, 0.1016, 0.0321], ["O", "2a", 0.7544, 0.3436, 0.6928]], "relaxed_in": "r²SCAN", "before_relaxation": {"source": "a measured one from the Crystallography Open Database", "space_group": "Pc", "cell": {"a": 5.26, "b": 5.484, "c": 8.766, "beta": 126.84}, "sites": [["Na", "2a", 0, 0.1718, 0], ["Na", "2a", 0.2507, 0.3143, 0.7552], ["Mg", "2a", 0.7346, 0.3139, 0.2499], ["Si", "2a", 0.4813, 0.1875, 0.5022], ["O", "2a", 0.1446, 0.2145, 0.472], ["O", "2a", 0.4339, 0.2882, 0.3116], ["O", "2a", 0.5823, 0.1003, 0.0331], ["O", "2a", 0.7498, 0.3445, 0.6916]]}}, "notes_on_the_results": {"notes": ["Through its 5 O, each Na shares edges with 2 Na, 1 Mg and 1 Si, and corners with 4 Na (Na–O–Na 90 to 161°), 3 Mg and 3 Si. Through its 4 O, Mg shares edges with 2 Na, and corners with 6 Na and 4 Si. Through its 4 O, Si shares edges with 2 Na, and corners with 6 Na and 4 Mg.", "Another structure of this formula, a measured one (COD 2101699) in space group Pna2_1, lies 2 meV per atom above the crystal, which counts as a tie, and has nearly the same volume.", "The relaxed crystal is itself among the listed phases, one from the Materials Project, and the Materials Project or the COD lists a sample in its space group.", "No moments survive from a start with parallel spins.", "The band gap is indirect, from the zone-boundary point k = (0.5, 0, 0) to Γ. The least direct gap lies at Γ. Here k is in the reciprocal axes of the conventional cell."]}, "run_times": {"relaxation_and_ground_state": ["r²SCAN single point (16 atoms, 54 k-points, spin-polarised): 20 s on 4 vCPUs (AMD EPYC).", "r²SCAN single point (16 atoms, 200 k-points): 11 s on 16 vCPUs (AMD EPYC).", "r²SCAN relaxation (16 atoms, 54 k-points, 4 steps): 6 s on 16 vCPUs (AMD EPYC).", "r²SCAN single point with band energies (16 atoms, 54 k-points, bands at 103 k-points): 14 s on 16 vCPUs (AMD EPYC).", "r²SCAN single point with band energies, 2 runs (16 atoms, 54 k-points): 14 s (bands at 9 k-points) and 17 s (bands at 19 k-points) on 4 vCPUs (AMD EPYC).", "Together these used 12 vCPU-minutes."]}}